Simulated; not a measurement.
{"fragment": "CH3N(CH2)NH2", "formula": "C2H7N2", "face": "Co(0001)", "about": "Part of a network of reactions for the thermal atomic layer deposition of Co on itself. The slab was cut from the crystal at rev-vdW-DF2's lattice (a = 2.478, c = 4.003 Å), and is 6.0 Å thick, with its lowest 50% of atoms held. It's a magnet in rev-vdW-DF2, with up to 1.7 μB on an atom, and the learned potentials that proposed its structures take no spin. In rev-vdW-DF2's tests of this slab with Cl, CO and an adatom, a finer k-mesh than the energies' moved an energy of adsorption by up to 0.02 eV (1.2%), a wider cell (where the site was the same) by 0.01 eV (0.7%), and more held layers by 0.02 eV (0.9%), where the percentages are of those energies' mean size. r²SCAN+rVV10 makes the clean slab a stronger magnet than rev-vdW-DF2 does (1.80 μB an atom against 1.67), and can stand apart on it: counted from CH₄ and H₂, it puts a C atom 0.67 eV higher, against at most 0.13 on the pure metals without spin.", "method": "Plane-wave PAW DFT. rev-vdW-DF2 made the structures and vibrations, from starts that learned potentials proposed, and r²SCAN+rVV10, optB88-vdW and RPBE are single points on those structures. optB88-vdW is close kin to rev-vdW-DF2, so their agreement shows little, and RPBE has no dispersion, so it binds large fragments too weakly. A star marks what is adsorbed. Each fragment is alone in its cell on a clean face, where a film that grows is crowded and rough. Energies are electronic, with no zero-point energy unless they say so. The slab is Co64, with its lowest 32 atoms held, in a cell of 0.85 nm² by 22.5 Å, with a dipole correction. Its k-mesh is 2×2 shifted for structures and 3×3 shifted for energies, which are extrapolated from a Gaussian smearing of 0.2 eV. Each energy had a search for lower electronic states. rev-vdW-DF2's also tested for a magnet, and the other methods have spin only where it found one. Free molecules and solids were relaxed in rev-vdW-DF2 too, in cells and meshes of their own, and each method has one cutoff for them and the slab. Atoms count as bonded within 1.22 times the sum of their covalent radii plus 0.1 Å, and hollows of different stacking aren't told apart. Wavenumbers are with the slab held still, so by the reduced mass the stretch of a bond to one of its atoms is too low, by up to about half where that atom is much the lighter.", "search": "The learned potential PET-MAD relaxed 112 starts, which were made by docking it at random sites. It then tried 64 changes to the lowest. Another learned potential relaxed 144 more starts. DFT relaxed 2 of the proposed structures.", "known_errors": ["Against 9 binding energies of H, O and small molecules on Ru, Rh and Ir, derived from measurements, the mean absolute error was 0.33 eV (29% of the mean size) in rev-vdW-DF2, 0.49 (43%) in r²SCAN+rVV10, 0.33 (29%) in optB88-vdW and 0.29 (25%) in RPBE. In rev-vdW-DF2, all of them were too strong. RPBE's error is mostly that of NH₃ and two alkanes, which it binds too weakly or not at all. In rev-vdW-DF2, 7 differences between them of over 0.2 eV (0.61 on average) were 25% off, and 100% had the right sign. So rev-vdW-DF2 missed our pass mark (0.2 eV and 25%, with differences under 50% off and 85% right in sign). Trends between faces are barely tested. No measured case had a halogen, a precursor or a large ligand, or was on Mo or a compound.", "A random 75 early fragments were searched again, about three times as hard and from another seed. In rev-vdW-DF2 that found a state over 0.1 eV lower (3% of a mean formation energy) in 6 of them, by at most 0.8 eV. The larger ones among them had had about 50 to 65 starts on PET-MAD, where later ones have 112."], "formation_energy_eV": {"reaction": "2 CH4(g) + 2 NH3(g) → CH3N(CH2)NH2* + 3.5 H2(g)", "rev-vdW-DF2": 2.46, "r²SCAN+rVV10": 2.74, "optB88-vdW": 2.49, "RPBE": 4.35, "range": "1.89 eV, 63% of their mean size (0.28 eV without RPBE)", "signs": "agree"}, "in_rev-vdW-DF2": {"bonded": "C to 2 Co; N to 1 Co (×2)", "bonds_to_the_slab_Å": {"C1–Co(s)": [2.02, 2.32], "N4–Co(s)": [2.06], "N9–Co(s)": [2.08]}, "own_bonds_Å": {"C1–N4": 1.48, "N4–C5": 1.47, "N4–N9": 1.46}, "bader_charge_e": -0.24, "bader_charges_e": {"C1": -0.01, "N4": -0.67, "C5": 0.3, "N9": -0.69}, "work_function_eV": {"clean": 5.21, "with_it": 3.55}, "d_band_centre_of_the_bonded_atoms_when_clean_eV": -1.39, "moment_of_the_cell_μB": {"clean": 106.89, "with_it": 105.92}, "largest_move_of_a_slab_atom_Å": 0.09, "wavenumbers_cm-1": "109 119 148 185 257 290 321 419 455 488 527 582 762 913 1015 1040 1080 1111 1149 1205 1277 1354 1388 1422 1435 1555 2744 2836 2895 2995 3029 3217 3346", "poses_and_their_eV_above_it_on_the_structures_mesh": [["C to 2 Co; N to 1 Co (×2)", 0.0], ["C to 3 Co; N to 1 Co", 0.31]], "structure_Å": "C1 0.00 0.00 1.78; H2 -0.74 0.80 2.04; H3 -0.21 -0.83 2.49; N4 1.34 0.59 2.01; C5 1.43 1.48 3.18; H6 0.71 2.29 3.05; H7 2.44 1.92 3.22; H8 1.21 0.92 4.11; N9 2.31 -0.49 2.07; H10 3.20 -0.09 2.41; H11 2.00 -1.21 2.74; Co(s) -1.08 1.09 0.04; Co(s) 0.09 -1.03 0.04; Co(s) 1.44 1.17 0.04; Co(s) 2.64 -1.04 0.09"}, "run_times": ["a search for a fragment's poses with the learned potential PET-MAD (75 atoms): 440 s on 16 vCPUs (Intel Xeon).", "relaxations with a learned potential, and not DFT (75 atoms): 20 s on one shared H100.", "rev-vdW-DF2 relaxation of a slab, 3 runs (64 to 75 atoms): 82 to 420 s each on 16 vCPUs (AMD EPYC, Intel Xeon).", "rev-vdW-DF2 single point on a slab, with a search for lower electronic states, 3 runs (64 to 75 atoms): 138 to 294 s each on 16 vCPUs (AMD EPYC, Intel Xeon).", "r²SCAN+rVV10 single point on a slab, with a search for lower electronic states, 2 runs (64 to 75 atoms): 241 to 628 s each on 16 vCPUs (AMD EPYC, Intel Xeon).", "optB88-vdW single point on a slab, with a search for lower electronic states, 2 runs (64 to 75 atoms): 277 to 515 s each on 16 vCPUs (Intel Xeon).", "RPBE single point on a slab, with a search for lower electronic states, 2 runs (64 to 75 atoms): 124 to 256 s each on 16 vCPUs (AMD EPYC, Intel Xeon).", "rev-vdW-DF2 force constants of an adsorbate by finite differences in the DFT code, 2 runs (75 atoms): 1,022 to 1,318 s each on 16 vCPUs (Intel Xeon)."]}